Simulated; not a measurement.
{"formula": "HfO2", "space_group": "Pca2_1", "property": "a dopant's or impurity's charge states, levels and formation energy", "of": {"defect": "P on O's site", "site": ["O", "4a", 0.1329, 0.4299, 0.3604]}, "series": ["Guests on O's site in HfO2 (Pca2_1)", "P on O's site in different crystals"], "results": {"r²SCAN": {"method": {"name": "r²SCAN supercell at one k-point, searched from several starting structures in PBEsol, corrected for its size, and set against HSE06's band edges, with the energies of the states that are stable or nearly so from a larger supercell of 192 atoms", "program": "VASP 6.6.1 for the supercells and the alignment of the band edges, and our DFT code for the host's permittivities, gap in HSE06 and competing phases, with our own scripts for the search, the relaxations and the size correction", "known_error": "As it's run here, 23 levels of single acceptors were 0.20 eV from measured ones on average, or 48% of their mean depth, and mostly too deep. It gave no value for 1 more, which may be the harder ones. The tests of the method as it's run here weren't blind: the calculation, and our rules for which values count, were refined after results on those cases had been seen, though nothing was fitted to them. With earlier builds and no larger supercell, a blind test missed our pass mark on 15 acceptors, whose depths were 0.20 eV from measured ones on average (75% of the mean depth), and mostly too large. Formation energies were checked only for 8 interstitial 3d metals in Si, and were 0.43 eV (16%) from measured ones on average, and mostly too low.", "formation_energies": "They are VASP's, all lowered by 0.13 eV, which is our DFT code's difference from it on single points at a charge of +1, each with its own elements. That is because VASP's PAW files here are lighter."}, "values": {"host_band_gap_in_HSE06_eV": 6.08, "stable_charges": [7, 3, 1, 0, -1], "further_charges_may_be_stable": true, "transition_levels": [{"charges": "+7/+3", "above_valence_band_eV": 2.4, "below_conduction_band_eV": 3.69}, {"charges": "+3/+1", "above_valence_band_eV": 2.75, "below_conduction_band_eV": 3.33}, {"charges": "+1/0", "below_conduction_band_eV": 2.89}, {"charges": "0/-1", "above_valence_band_eV": 3.27, "below_conduction_band_eV": 2.82}], "formation_energy_with_fermi_level_at_valence_band_top_eV": {"+7": -13.77, "+5": -8.94, "+4": -5.84, "+3": -4.18, "+2": -1.04, "+1": 1.31, "0": 4.51, "-1": 7.77}, "formation_energy_with_fermi_level_in_mid_gap_eV": 4.36, "growth_for_these_energies": {"favours_the_defect": "most", "chemical_potentials_from_elements_at_0_K_eV": {"P": -0.16, "O": -4.32}, "in_equilibrium_with": ["solid HfP₂ from the Materials Project"]}, "unpaired_electrons": {"+7": 0, "+3": 0, "+1": 0, "0": 1, "-1": 0}}, "bader_charges": {"method": "Bader's partition of r²SCAN's density in our DFT code, on VASP's structures and spins, in units of e. They are usually much smaller than formal charges.", "by_the_cell's_charge": {"+7": {"guest": 3.79, "atom_that_it_replaces": -1.36, "nearest_neighbours": [{"element": "O", "count": 6, "mean_charge": -1.47, "in_the_perfect_crystal": -1.37}]}, "+3": {"guest": 1.04, "atom_that_it_replaces": -1.36, "nearest_neighbours": [{"element": "O", "count": 2, "mean_charge": -1.47, "in_the_perfect_crystal": -1.36}]}, "+1": {"guest": -0.28, "atom_that_it_replaces": -1.36, "nearest_neighbours": [{"element": "O", "count": 1, "mean_charge": -1.43, "in_the_perfect_crystal": -1.38}]}, "0": {"guest": -0.96, "atom_that_it_replaces": -1.36, "nearest_neighbours": [{"element": "Hf", "count": 3, "mean_charge": 2.57, "in_the_perfect_crystal": 2.74}, {"element": "O", "count": 5, "mean_charge": -1.35, "in_the_perfect_crystal": -1.37}]}, "−1": {"guest": -1.38, "atom_that_it_replaces": -1.36, "nearest_neighbours": [{"element": "Hf", "count": 4, "mean_charge": 2.58, "in_the_perfect_crystal": 2.74}, {"element": "O", "count": 5, "mean_charge": -1.36, "in_the_perfect_crystal": -1.37}]}}}, "second_code": {"method": "Our DFT code repeated the stable states in r²SCAN as single points on VASP's structures and spins, with its own PAW files and its own energies of the elements. It then searched each for a lower electronic state, with the spin free and the atoms held. The structures, the band edges, any change in a larger supercell and any hydrogen-like estimate are taken from the first calculation, so those aren't checked.", "levels_above_valence_band": {"(+7/+3)": {"VASP_eV": 2.4, "dft_eV": 2.42, "difference_as_percent_of_the_gap": 0.4}, "(+3/+1)": {"VASP_eV": 2.75, "dft_eV": 2.74, "difference_as_percent_of_the_gap": -0.1}, "(+1/0)": {"dft_eV": 3.23, "difference_as_percent_of_the_gap": 0.6}, "(0/−1)": {"VASP_eV": 3.27, "dft_eV": 3.25, "difference_as_percent_of_the_gap": -0.3}}, "formation_energy_from_the_elements_in_mid_gap": {"VASP_eV": 8.65, "dft_eV": 8.52, "difference_as_percent": -1.5}, "search_by_charge": {"+7": "It found no state more than 0.05 eV lower.", "+3": "It found no state more than 0.05 eV lower.", "+1": "It found no state more than 0.05 eV lower.", "0": "It found no state more than 0.05 eV lower.", "−1": "It found no state more than 0.05 eV lower."}}, "g0w0": {"method": "Our DFT code ran G₀W₀ from r²SCAN, without spin–orbit coupling, on the host's own cell, with a k-mesh of 3×3×3, and on the defect's closed shells, with the supercell's 96 sites and one k-point. A closed shell's quasiparticle gives the level with the atoms held, and our own code corrects that for the cell's size, taking its charge as a point. VASP's energy of the relaxation that follows is added where an electron leaves, and subtracted where one arrives. A level that takes several electrons at once is the mean of its steps. These levels weren't converged in the cell's size or checked against measurements, and a d or f level can depend strongly on the functional from which G₀W₀ starts.", "host's_gap_eV": 6.45, "levels": {"(+7/+3)": {"r²SCAN's_level_as_percent_of_HSE06's_gap": 39, "G₀W₀'s_level_above_its_valence_band_eV": 2.54, "as_percent_of_its_gap": 39, "steps": [{"from_charge": 7, "to_charge": 6, "G₀W₀'s_level_with_the_atoms_held_eV": 5.22, "change_in_a_larger_supercell_eV": -0.12}, {"from_charge": 5, "to_charge": 6, "G₀W₀'s_level_with_the_atoms_held_eV": -0.07, "r²SCAN's_relaxation_energy_eV": 1.77, "change_in_a_larger_supercell_eV": -0.7}, {"from_charge": 5, "to_charge": 4, "G₀W₀'s_level_with_the_atoms_held_eV": 5.39, "r²SCAN's_relaxation_energy_eV": 1.81, "change_in_a_larger_supercell_eV": -0.11}, {"from_charge": 3, "to_charge": 4, "change_in_a_larger_supercell_eV": -0.16}]}, "(+3/+1)": {"r²SCAN's_level_as_percent_of_HSE06's_gap": 45, "G₀W₀'s_level_above_its_valence_band_eV": 2.93, "as_percent_of_its_gap": 45, "steps": [{"from_charge": 3, "to_charge": 2, "G₀W₀'s_level_with_the_atoms_held_eV": 5.18, "change_in_a_larger_supercell_eV": -0.12}, {"from_charge": 1, "to_charge": 2, "G₀W₀'s_level_with_the_atoms_held_eV": 1.35, "r²SCAN's_relaxation_energy_eV": 1.05, "change_in_a_larger_supercell_eV": 0.02}]}, "(+1/0)": {"r²SCAN's_level_as_percent_of_HSE06's_gap": 52, "G₀W₀'s_level_above_its_valence_band_eV": 3.48, "as_percent_of_its_gap": 54, "steps": [{"from_charge": 1, "to_charge": 0, "G₀W₀'s_level_with_the_atoms_held_eV": 5.47, "r²SCAN's_relaxation_energy_eV": 1.97, "change_in_a_larger_supercell_eV": -0.02}]}, "(0/−1)": {"r²SCAN's_level_as_percent_of_HSE06's_gap": 54, "G₀W₀'s_level_above_its_valence_band_eV": 3.38, "as_percent_of_its_gap": 52, "steps": [{"from_charge": -1, "to_charge": 0, "G₀W₀'s_level_with_the_atoms_held_eV": 2.46, "r²SCAN's_relaxation_energy_eV": 0.93}]}}}}, "HSE06": {"method": {"name": "HSE06 supercell at one k-point, with the atoms relaxed from where r²SCAN left them after a search in PBEsol, and corrected for its size, with r²SCAN's changes of energy in a larger supercell of 192 atoms", "program": "Our DFT code, after the semilocal runs in VASP 6.6.1, with our own scripts for the search, the relaxations and the size correction", "known_error": "As it's run here, 22 levels of single acceptors were 0.12 eV from measured ones on average, or 29% of their mean depth. It gave no value for 2 more, which may be the harder ones. The tests of the method as it's run here weren't blind: the calculation, and our rules for which values count, were refined after results on those cases had been seen, though nothing was fitted to them."}, "values": {"host_band_gap_eV": 6.09, "stable_charges": [7, 3, 1, -1], "further_charges_may_be_stable": true, "transition_levels": [{"charges": "+7/+3", "above_valence_band_eV": 2.58, "below_conduction_band_eV": 3.52}, {"charges": "+3/+1", "above_valence_band_eV": 2.84, "below_conduction_band_eV": 3.25}, {"charges": "+1/-1", "above_valence_band_eV": 3.33, "below_conduction_band_eV": 2.76}]}}, "DD-RSH-CAM": {"method": {"name": "DD-RSH-CAM supercell at one k-point, with the atoms relaxed from where r²SCAN left them after a search in PBEsol, and corrected for its size, with r²SCAN's changes of energy in a larger supercell of 192 atoms", "program": "Our DFT code, after the semilocal runs in VASP 6.6.1, with our own scripts for the search, the relaxations and the size correction", "known_error": "As it's run here, 20 levels of single acceptors were 0.53 eV from measured ones on average, or 122% of their mean depth, and mostly too deep. We count that as a miss. It gave no value for 4 more, which may be the harder ones. The tests of the method as it's run here weren't blind: the calculation, and our rules for which values count, were refined after results on those cases had been seen, though nothing was fitted to them."}, "values": {"host_band_gap_eV": 7.12, "stable_charges": [7, 3, 1, -1], "transition_levels": [{"charges": "+7/+3", "above_valence_band_eV": 3.36, "below_conduction_band_eV": 3.76}, {"charges": "+3/+1", "above_valence_band_eV": 3.55, "below_conduction_band_eV": 3.57}, {"charges": "+1/-1", "above_valence_band_eV": 3.99, "below_conduction_band_eV": 3.13}]}}}, "formation_energy_from_the_elements_in_mid_gap": {"about": "The guest comes from its element at 0 K, and any atom that it replaces returns to its own, so no compound limits their chemical potentials. The Fermi level is in the middle of HSE06's gap, and each method has its own lowest charge there. The elements have r²SCAN's structures and magnetic orders in each method, but for weak moments and moves worth under 0.05 eV, and any change that r²SCAN found in a larger supercell is added in each. Unless it's noted otherwise, the r²SCAN and rev-vdW-DF2 values are VASP's, shifted by our DFT code's difference from it on single points in r²SCAN. The HSE06 value comes from the same code and supercells as its levels, with no dispersion forces. The rev-vdW-DF2 value comes from single points in VASP on r²SCAN's structures and spins, at each charge within 0.5 eV of the lowest in r²SCAN. HSE06's and rev-vdW-DF2's formation energies haven't been checked against measurements.", "r²SCAN": {"program": "VASP, shifted towards our DFT code", "charge": 1, "energy_eV": 8.52}, "HSE06": {"program": "our DFT code", "charge": 1, "energy_eV": 8.25, "by_charge_with_fermi_level_at_valence_band_top_eV": {"+7": -10.79, "+3": -0.47, "+1": 5.21, "−1": 11.87}}, "rev-vdW-DF2": {"program": "VASP, shifted towards our DFT code", "charge": 1, "energy_eV": 8.26}, "agreement": {"on_the_sign": "they agree", "spread_eV": 0.27, "spread_as_percent_of_the_mean_size": 3}}, "explaining_quantities": {"about": "These are for the first supercell, and the charges that came out stable, except those whose energy is only an estimate. Each functional relaxes from the last one's structure, and stops once it's predicted to gain under 8 meV more (16 in r²SCAN, after its first step), so distances may be a few hundredths of an Å off its own minimum, or still the last one's. One k-point can split bonds that should be equal, by as much as 6% for a soft centre in a narrow gap, and so a splitting of that size doesn't show a real distortion. A guest's move off its site may be false too. Orbitals are Kohn–Sham ones at the supercell's one k-point, which misses the band edges, and count from that functional's own valence-band top with no correction for the cell's charge, so they aren't transition levels. The nearest atoms needn't all be bonded.", "host_band_edges_on_r²SCAN's_structure_with_the_mean_potentials_aligned": {"r²SCAN": {"valence_band_top_eV": 0.0, "conduction_band_bottom_eV": 4.9}, "HSE06": {"valence_band_top_eV": -0.73, "conduction_band_bottom_eV": 5.36}}, "host_static_permittivity_in_r²SCAN_principal_values": [19.2, 22.0, 23.7], "r²SCAN": {"moments_and_shares": "within VASP's atomic spheres", "nearest_atoms_of_the_replaced_atom_Å": {"Hf": [2.03, 2.13, 2.14], "O": [2.53]}, "by_charge": {"+7": {"nearest_atoms_Å": {"O": [1.71, 1.71, 1.71, 1.73, 1.74]}, "guest_off_its_site_Å": 1.72, "largest_move_of_a_host_atom_Å": 2.43, "the_cell's_moment_μB": 0, "highest_filled_orbital": {"eV": -0.09, "percent_on_the_guest": 0}, "lowest_empty_orbital": {"eV": 4.78, "percent_on_the_guest": 0}}, "+3": {"nearest_atoms_Å": {"Hf": [2.36, 2.46]}, "guest_off_its_site_Å": 1.14, "largest_move_of_a_host_atom_Å": 0.68, "the_cell's_moment_μB": 0, "highest_filled_orbital": {"eV": 1.28, "percent_on_the_guest": 30}, "lowest_empty_orbital": {"eV": 4.15, "percent_on_the_guest": 8}}, "+1": {"nearest_atoms_Å": {"O": [1.75], "Hf": [2.46, 2.49, 2.51]}, "guest_off_its_site_Å": 0.68, "largest_move_of_a_host_atom_Å": 0.59, "the_cell's_moment_μB": 0, "highest_filled_orbital": {"eV": 1.34, "percent_on_the_guest": 30}, "lowest_empty_orbital": {"eV": 4.12, "percent_on_the_guest": 16}}, "0": {"nearest_atoms_Å": {"Hf": [2.37, 2.45, 2.5, 2.95], "O": [2.62, 2.63, 2.67, 2.84, 2.85]}, "guest_off_its_site_Å": 0.44, "largest_move_of_a_host_atom_Å": 0.41, "the_cell's_moment_μB": 1, "moment_on_the_guest_μB": 0.35, "highest_filled_orbital": {"eV": 1.42, "percent_on_the_guest": 39}, "lowest_empty_orbital": {"eV": 2.92, "percent_on_the_guest": 39}}, "-1": {"nearest_atoms_Å": {"Hf": [2.36, 2.39, 2.48, 2.82], "O": [2.63, 2.7, 2.75, 2.83, 2.85, 2.92]}, "guest_off_its_site_Å": 0.55, "largest_move_of_a_host_atom_Å": 0.32, "the_cell's_moment_μB": 0, "highest_filled_orbital": {"eV": 2.06, "percent_on_the_guest": 38}, "lowest_empty_orbital": {"eV": 4.94, "percent_on_the_guest": 0}}}}, "HSE06": {"moments_and_shares": "Hirshfeld's and Voronoi's, in our DFT code", "nearest_atoms_of_the_replaced_atom_Å": {"Hf": [2.03, 2.13, 2.14], "O": [2.52]}, "by_charge": {"+7": {"nearest_atoms_Å": {"O": [1.7, 1.7, 1.7, 1.72, 1.72]}, "guest_off_its_site_Å": 1.72, "largest_move_of_a_host_atom_Å": 2.41, "the_cell's_moment_μB": 0, "highest_filled_orbital": {"eV": -0.08, "percent_on_the_guest": 0}, "lowest_empty_orbital": {"eV": 5.97, "percent_on_the_guest": 0}}, "+3": {"nearest_atoms_Å": {"Hf": [2.34, 2.46]}, "guest_off_its_site_Å": 1.14, "largest_move_of_a_host_atom_Å": 0.66, "the_cell's_moment_μB": 0, "highest_filled_orbital": {"eV": 1.58, "percent_on_the_guest": 41}, "lowest_empty_orbital": {"eV": 5.27, "percent_on_the_guest": 22}}, "+1": {"nearest_atoms_Å": {"O": [1.74], "Hf": [2.46, 2.5, 2.52]}, "guest_off_its_site_Å": 0.71, "largest_move_of_a_host_atom_Å": 0.6, "the_cell's_moment_μB": 0, "highest_filled_orbital": {"eV": 1.68, "percent_on_the_guest": 42}, "lowest_empty_orbital": {"eV": 5.32, "percent_on_the_guest": 29}}, "-1": {"nearest_atoms_Å": {"Hf": [2.36, 2.41, 2.49, 2.79], "O": [2.64, 2.68, 2.74, 2.81, 2.86, 2.91, 2.95]}, "guest_off_its_site_Å": 0.58, "largest_move_of_a_host_atom_Å": 0.32, "the_cell's_moment_μB": 0, "highest_filled_orbital": {"eV": 2.46, "percent_on_the_guest": 50}, "lowest_empty_orbital": {"eV": 6.11, "percent_on_the_guest": 2}}}}, "DD-RSH-CAM": {"moments_and_shares": "Hirshfeld's and Voronoi's, in our DFT code", "nearest_atoms_of_the_replaced_atom_Å": {"Hf": [2.03, 2.12, 2.14], "O": [2.52]}, "by_charge": {"+7": {"nearest_atoms_Å": {"O": [1.68, 1.68, 1.68, 1.71, 1.71]}, "guest_off_its_site_Å": 1.73, "largest_move_of_a_host_atom_Å": 2.41, "the_cell's_moment_μB": 0, "highest_filled_orbital": {"eV": -0.09, "percent_on_the_guest": 0}, "lowest_empty_orbital": {"eV": 6.97, "percent_on_the_guest": 0}}, "+3": {"nearest_atoms_Å": {"O": [1.64], "Hf": [2.36, 2.46]}, "guest_off_its_site_Å": 1.15, "largest_move_of_a_host_atom_Å": 0.66, "the_cell's_moment_μB": 0, "highest_filled_orbital": {"eV": 1.93, "percent_on_the_guest": 43}, "lowest_empty_orbital": {"eV": 6.26, "percent_on_the_guest": 22}}, "+1": {"nearest_atoms_Å": {"O": [1.72], "Hf": [2.46, 2.51, 2.53]}, "guest_off_its_site_Å": 0.72, "largest_move_of_a_host_atom_Å": 0.61, "the_cell's_moment_μB": 0, "highest_filled_orbital": {"eV": 1.94, "percent_on_the_guest": 44}, "lowest_empty_orbital": {"eV": 6.32, "percent_on_the_guest": 29}}, "-1": {"nearest_atoms_Å": {"Hf": [2.36, 2.41, 2.49, 2.81], "O": [2.63, 2.7, 2.74, 2.82, 2.85, 2.92]}, "guest_off_its_site_Å": 0.58, "largest_move_of_a_host_atom_Å": 0.33, "the_cell's_moment_μB": 0, "highest_filled_orbital": {"eV": 2.74, "percent_on_the_guest": 52}, "lowest_empty_orbital": {"eV": 7.12, "percent_on_the_guest": 2}}}}}, "structure": {"host": {"relaxed_in": "r²SCAN", "relaxed_by": "our DFT code", "cell": {"a": 5.246, "b": 5.03, "c": 5.059}, "sites": [["Hf", "4a", 0.0325, 0.2329, 0], ["O", "4a", 0.1329, 0.4299, 0.3604], ["O", "4a", 0.2322, 0.9611, 0.75]], "starting_structure": "a calculated one from the Materials Project"}, "defect_in_r²SCAN": {"supercell_vectors_Å": [[10.492, 0.0, 0.0], [5.246, -10.06, 0.0], [5.246, 0.0, -10.118]], "the_16_nearest_atoms_from_the_guest_by_charge_Å": {"+7": [["O", -1.12, -0.99, 0.75], ["O", -0.17, 1.21, 1.19], ["O", -1.15, 0.88, -0.91], ["O", 0.17, -1.17, -1.24], ["O", 1.23, -0.85, 0.87], ["O", 1.24, 0.93, -0.77], ["Hf", 0.33, -2.71, 0.22], ["Hf", -2.83, -0.02, 0.08], ["Hf", 0.66, 0.13, -2.77], ["Hf", 0.4, 2.83, -0.09], ["Hf", 0.6, 0.21, 2.84], ["O", 2.29, 1.14, 1.93], ["Hf", 3.19, 0.3, 0.31], ["O", -1.41, -3.33, -0.78], ["O", -3.07, 1.14, 1.72], ["O", -0.3, 1.74, -3.41]], "+3": [["O", 0.44, -0.32, 1.56], ["O", 1.51, 0.17, -0.66], ["Hf", 1.19, -2.03, -0.15], ["Hf", -1.83, 1.64, 0.0], ["O", -0.11, 2.29, -1.36], ["O", -0.27, 2.38, 1.24], ["O", -2.16, 0.31, 1.73], ["O", -0.2, -2.82, 1.18], ["Hf", -1.34, -1.42, 2.48], ["O", -0.13, -2.85, -1.46], ["Hf", 1.4, 1.38, 2.54], ["Hf", 1.3, 1.32, -2.67], ["O", 0.42, -0.43, -3.22], ["O", -3.27, 0.35, -0.79], ["Hf", -1.34, -1.51, -2.73], ["O", 3.07, 0.3, 1.76]], "+1": [["O", -1.17, -1.12, -0.68], ["Hf", -0.54, 2.35, 0.47], ["Hf", 0.01, -0.63, -2.41], ["Hf", 2.35, -0.79, 0.4], ["O", 1.23, -2.08, -0.95], ["O", -2.32, 1.26, -0.23], ["O", 1.74, 0.35, 2.2], ["O", -0.94, 1.22, 2.39], ["O", -1.66, -1.61, 1.66], ["Hf", -0.03, -0.57, 2.84], ["O", 1.09, -2.13, 1.7], ["Hf", -0.34, -2.97, 0.44], ["Hf", -3.08, -0.51, 0.46], ["O", 2.99, 1.01, -0.32], ["O", -0.97, 1.06, -2.87], ["O", 1.11, 3.04, -0.85]], "0": [["Hf", -0.7, 2.21, 0.5], ["Hf", 2.19, -1.02, 0.43], ["Hf", -0.26, -0.92, -2.31], ["O", -2.43, 0.95, -0.24], ["O", -1.65, -1.83, -0.93], ["O", 1.02, -2.29, -0.92], ["O", -1.11, 0.99, 2.42], ["O", 1.63, 0.06, 2.34], ["Hf", -0.2, -0.78, 2.84], ["O", 2.85, 0.78, -0.29], ["O", 0.9, -2.34, 1.67], ["O", -1.81, -1.82, 1.64], ["O", 0.95, 2.83, -0.83], ["O", -1.16, 0.81, -2.86], ["O", 1.48, 0.12, -2.85], ["Hf", -0.57, -3.15, 0.39]], "-1": [["Hf", -0.66, 2.23, 0.4], ["Hf", 2.21, -0.85, 0.33], ["Hf", -0.26, -0.81, -2.33], ["O", 1.05, -2.19, -1.01], ["O", -1.7, -1.81, -1.07], ["O", -2.5, 1.11, -0.34], ["Hf", -0.19, -0.7, 2.72], ["O", -1.09, 1.1, 2.37], ["O", 1.67, 0.15, 2.31], ["O", 0.94, -2.26, 1.59], ["O", -1.82, -1.77, 1.56], ["Hf", -0.55, -3.0, 0.29], ["O", 2.94, 0.9, -0.4], ["O", 0.98, 2.93, -0.93], ["Hf", -3.16, -0.71, 0.29], ["O", -1.14, 0.92, -2.92]]}}}, "notes": {"on all the methods": ["Charges from +7 to −1 were calculated, in a supercell of 96 atoms whose images lie 10.5 Å apart. There, at one mean-value k-point, away from Γ, VASP relaxed 227 defect structures with PBEsol, and then, with r²SCAN, the best at each charge that the defect held. A relaxation stops, often at its first step in the second functional, once it is predicted to gain under 4 meV more in the first or 8 meV in the second (16 after its first step), and that gain is counted. One that runs out of steps may have up to 50 meV left. The size correction (after Kumagai and Oba) uses a static permittivity of 19 to 24 by axis. Of the structures in PBEsol, 68 began from random distortions on the reported site, at charges of +7, +5, +3, +2, +1, 0 and −1, and four of these came to no usable end. Where PBEsol left other forms near the best there, the lowest few were relaxed in r²SCAN too. Last, 17 in PBEsol began from the best structure of a nearby charge. That stage found no clearly lower state that is counted. Since the first supercell's size can decide between close structures, five more of them, at charges of +7, +5 and +1, were relaxed in r²SCAN in a larger one too. No clearly lower state came of that. Each of two sites of O had its own search through the charges. The numbers here are for the site O1, on which the defect costs least in r²SCAN, to within 0.05 eV, at a charge of 0.", "The levels on the other site are only for information, and are from r²SCAN's energies in the first supercell, counted from HSE06's valence-band top.", "Only the nearest neighbours are listed, so longer bonds may be left out.", "An element's sites are numbered in the order in which the structure lists them.", "Every value leaves out spin–orbit coupling, which in r²SCAN narrows the host's gap by 0.05 eV (1%).", "The host was relaxed with its symmetry kept. On a coarser k-mesh that both codes took, VASP's gap with the supercell's PAW files differs from our DFT code's in HSE06 by −0.092 eV (−1.5%), and in DD-RSH-CAM by −0.169 eV (−2.4%). The conduction-band bottom is set by our DFT code's gap, so depths below it from VASP's cells would change by as much against VASP's own.", "DD-RSH-CAM's share of exact exchange comes from the electronic permittivity in r²SCAN, and wasn't made self-consistent. Fitted to the screening in the random-phase approximation on r²SCAN's bands, its inverse range is 1.53 Å⁻¹.", "The search can still miss a lower structure. In 91 settled defects of a random sample, twelve further random starting structures at each charge that they held lowered the least energy at some Fermi level by over 0.1 eV in 11, in r²SCAN's first supercell. The median of those falls was 0.4 eV (17% of the gap), and the largest 1.9 eV. Counting unstable charges too, 27 of 424 states fell by over 0.1 eV. This record's values include no such further random structures.", "To scale any error here, 0.1 eV is 1.6% of this crystal's gap in HSE06. The tests and other runs of ours that the methods' notes cite mostly used earlier builds of the programs."], "on r²SCAN": ["Aligned by the mean electrostatic potential, HSE06's valence-band top lies 0.73 eV below r²SCAN's, and its conduction-band bottom 0.46 eV above r²SCAN's, whose gap is 4.90 eV with the supercell's settings. Unless it is said below, a deep level stays put while those edges move, so its depth changes by that edge's shift.", "With r²SCAN, VASP also relaxed the states that are stable or nearly so in a larger supercell, of 192 atoms whose images lie 14.3 Å apart, and corrected them likewise. That changed their energies by +1.21 eV at +7, +1.09 eV at +6, +0.39 eV at +5, +0.29 eV at +4, +0.12 eV at +3, +0.01 eV at +2, +0.03 eV at +1, 0.00 eV at 0 and 0.00 eV at −1. The results include those changes, while the structures and the relaxation that follows a capture are the first cell's. Any other charge takes the change of the nearest one that was repeated. A still larger cell might move (+7/+3) by up to as much again, either way.", "The level (+7/+3) takes more than one electron at once (negative U), and there the charge +6 lies 1.28 eV higher, +5 lies 0.04 eV higher and +4 lies 0.74 eV higher. The level (+3/+1) takes more than one electron at once (negative U), and there the charge +2 lies 0.39 eV higher.", "At a charge of −1, it has 4 Hf at 2.36 to 2.82 Å and 5 O at 2.63 to 2.85 Å, where O had 3 Hf at 2.03 to 2.14 Å and 5 O at 2.52 to 2.97 Å, and lies 0.6 Å off the site. At a charge of 0, with one unpaired electron and 50% of the atoms' spin on one P, it has 3 Hf at 2.37 to 2.50 Å and 5 O at 2.62 to 2.85 Å, where O had 3 Hf at 2.03 to 2.14 Å and 5 O at 2.52 to 2.97 Å, and lies 0.4 Å off the site. At a charge of +1, it has 1 O at 1.75 Å, where O had 3 Hf at 2.03 to 2.14 Å (of which 3 Hf are now 2.46 to 2.51 Å away), and lies 0.7 Å off the site.", "Of that relaxation, 0.31 eV is the correction for the cell's size, mostly for the ions' polarisation beyond it. The motion and its forces are only those within the cell. By the forces that set off that motion, the phonons' mean energy is 57 meV, and so the Huang–Rhys factor is 16. That makes the band 0.54 eV wide at half its height in the cold, and 0.60 eV at 300 K. The two states' parabolas cross 1.5 eV up, which is the classical barrier to capture without light. Any error in HSE06's gap passes into these energies. Stiff modes rule the phonons' mean energy, so the Huang–Rhys factor is a lower bound. The hole is taken from its band's edge, though by this method it first traps itself in this crystal, by 0.57 eV, which would lower the zero-phonon line by as much. In our tests of an earlier version of this method in GaN, emission peaks were 0.15 to 0.9 eV too low, or 4 to 26% of its gap.", "At a charge of +7 and +3 at least one starting structure didn't settle, or moved atoms too far out for this cell, and is left out. At a charge of +7 the correction for the cell's size is 3.6 eV. It takes the charge as a point, and hasn't been tested here at so high a charge, so what rests on that state is less sure than usual.", "With the Fermi level at the valence-band top, the formation energy is −10.09 eV at a charge of +6. By these runs that charge is never stable.", "O₂ is taken as no richer than at 1000 K and 1 bar, and all else is at 0 K. With the Fermi level less than 1.97 eV above the valence-band top its energy is below zero, so it would form until it had pushed the Fermi level back.", "The size correction reaches 3.6 eV in the first supercell, so the energy at a charge of +7, +5 and +4 is less sure. The charge 0 is stable by only 0.04 eV, which is within this method's error, so it may not be stable at all. HSE06 often makes so wide a gap too narrow, by a few tenths of an eV or, in the widest, by over 2 eV, so levels may lie further from one edge or both than is given, and one just inside the true gap may be missed. The edges' error also passes into the formation energies of charged states, and of those with a shallow or localised carrier.", "The chemical potentials rest on energies at 0 K in r²SCAN, by our DFT code, of the elements, the host and any competing phases, each relaxed within its symmetry and searched for lower magnetic states in small cells. Those phases were picked from lists of known and predicted crystals by earlier calculations and learned potentials' estimates, so one may have been missed. Unmeasured cells that seem to be only the host with a little of the guest weren't counted.", "The formation energy depends only on the difference between the two chemical potentials, and other pairs may give the same."], "on HSE06": ["Our DFT code then relaxed the perfect cell and nine of the defect's structures in HSE06, on the same lattice. The perfect cell's atoms moved by up to 0.01 Å, which gained 0.01 eV, and the defect's structures were given the same moves beforehand. The valence-band top and the gap of 6.09 eV are HSE06's by our DFT code for the crystal's own cell, whose atoms were relaxed likewise, but on a k-mesh and with its symmetry kept. That widened the gap by 0.01 eV.", "At each structure's end our DFT code searched for a lower electronic state, with the net spin free. The atoms were held in that search, so it can miss a state that is lower only once they have moved. For the states that count it found none more than 0.03 eV lower.", "With r²SCAN, VASP also relaxed the states that are stable or nearly so in a larger supercell, of 192 atoms whose images lie 14.3 Å apart, and corrected them likewise. That changed their energies by +1.21 eV at +7, +1.09 eV at +6, +0.39 eV at +5, +0.29 eV at +4, +0.12 eV at +3, +0.01 eV at +2, +0.03 eV at +1, 0.00 eV at 0 and 0.00 eV at −1. HSE06 wasn't run in that cell, and its energies at those charges are given the same changes. A still larger cell might move a level by up to as much again, either way. Any other charge takes the change of the nearest one that was repeated.", "As the Fermi level rises through the gap, the defect's charge goes from +7 to +3, then +1, then −1. (+7/+3) lies 2.58 eV above the valence-band top and 3.52 eV below the conduction-band bottom. It takes more than one electron at once (negative U), and there the charge +6 lies 1.24 eV higher, +5 lies 0.09 eV higher and +4 lies 0.94 eV higher. (+3/+1) lies 2.84 eV above the valence-band top and 3.25 eV below the conduction-band bottom. It takes more than one electron at once (negative U), and there the charge +2 lies 0.47 eV higher. (+1/−1) lies 3.33 eV above the valence-band top and 2.76 eV below the conduction-band bottom. It takes more than one electron at once, but there the charge 0 lies 0.09 eV higher, so near that a negative U isn't shown.", "At a charge of −1, it has 4 Hf at 2.36 to 2.79 Å and 5 O at 2.64 to 2.86 Å, where O had 3 Hf at 2.03 to 2.14 Å and 5 O at 2.52 to 2.98 Å, and lies 0.6 Å off the site. At a charge of +1, it has 1 O at 1.74 Å, where O had 3 Hf at 2.03 to 2.14 Å (of which 3 Hf are now 2.46 to 2.52 Å away), and lies 0.7 Å off the site.", "The defect's own relaxation in HSE06 gained 0.04 eV at +7, 0.02 eV at +6, 0.02 eV at +5, 0.03 eV at +4, 0.02 eV at +3, 0.02 eV at +2, 0.03 eV at +1, 0.02 eV at 0 and 0.02 eV at −1.", "The following capture's numbers are only for information, and aren't settled, since one of its two states isn't counted as stable. At a charge of −1 the defect can capture a hole from the valence-band top, which frees 3.24 eV. The atoms then move, by 2.6 amu^½ Å in mass-weighted distance, and give 0.92 eV to phonons, so the emission peaks at 2.33 eV. Of that relaxation, 0.32 eV is the correction for the cell's size, mostly for the ions' polarisation beyond it. The motion and its forces are only those within the cell. By the forces that set off that motion, the phonons' mean energy is 58 meV, and so the Huang–Rhys factor is 16. That makes the band 0.54 eV wide at half its height in the cold, and 0.60 eV at 300 K. The two states' parabolas cross 1.5 eV up, which is the classical barrier to capture without light. Any error in HSE06's gap passes into these energies. This capture is at the level (0/−1), 3.24 eV above the valence-band top and 2.85 eV below the conduction-band bottom. That isn't among the levels above, since the state at a charge of 0 misses being stable by 0.09 eV where it comes nearest. In that state, with one unpaired electron and 54% of the atoms' spin on one P, it has 3 Hf at 2.38 to 2.50 Å and 5 O at 2.63 to 2.86 Å, where O had 3 Hf at 2.03 to 2.14 Å and 5 O at 2.52 to 2.98 Å, and lies 0.4 Å off the site.", "At a charge of +7 and +3 at least one starting structure didn't settle, or moved atoms too far out for this cell, and is left out. At a charge of +7 the correction for the cell's size is 2.7 eV. It takes the charge as a point, and hasn't been tested here at so high a charge, so what rests on that state is less sure than usual.", "HSE06 often makes so wide a gap too narrow, by a few tenths of an eV or, in the widest, by over 2 eV, so levels may lie further from one edge or both than is given, and one just inside the true gap may be missed."], "on DD-RSH-CAM": ["Our DFT code then relaxed the perfect cell and nine of the defect's structures in DD-RSH-CAM, on the same lattice. The perfect cell's atoms moved by up to 0.01 Å, which gained 0.03 eV, and the defect's structures were given the same moves beforehand. The valence-band top and the gap of 7.12 eV are DD-RSH-CAM's by our DFT code for the crystal's own cell, whose atoms were relaxed likewise, but on a k-mesh and with its symmetry kept. That widened the gap by 0.03 eV. DD-RSH-CAM's share of exact exchange falls from 100% at short range to 21% at long range, which is the inverse of the crystal's electronic permittivity, and is half way between at 0.3 Å. Where a band edge is made of d levels whose shell isn't full, DD-RSH-CAM's gap can be far too wide: by 1 to 3 eV in the monoxides from MnO to NiO (Liu et al., 2020, J. Phys.: Condens. Matter 32, 015502). In our tests it is 0.7 eV too wide in TiO₂, whose shell is empty, and in LiCoO₂, whose cobalt has no moment, it is 6.5 eV where HSE06 gives 4.2.", "At each structure's end our DFT code searched for a lower electronic state, with the net spin free. The atoms were held in that search, so it can miss a state that is lower only once they have moved. For the states that count it found none more than 0.03 eV lower.", "With r²SCAN, VASP also relaxed the states that are stable or nearly so in a larger supercell, of 192 atoms whose images lie 14.3 Å apart, and corrected them likewise. That changed their energies by +1.21 eV at +7, +1.09 eV at +6, +0.39 eV at +5, +0.29 eV at +4, +0.12 eV at +3, +0.01 eV at +2, +0.03 eV at +1, 0.00 eV at 0 and 0.00 eV at −1. DD-RSH-CAM wasn't run in that cell, and its energies at those charges are given the same changes. A still larger cell might move a level by up to as much again, either way. Any other charge takes the change of the nearest one that was repeated.", "As the Fermi level rises through the gap, the defect's charge goes from +7 to +3, then +1, then −1. (+7/+3) lies 3.36 eV above the valence-band top and 3.76 eV below the conduction-band bottom. It takes more than one electron at once (negative U), and there the charge +6 lies 1.11 eV higher, +5 lies 0.10 eV higher and +4 lies 1.03 eV higher. (+3/+1) lies 3.55 eV above the valence-band top and 3.57 eV below the conduction-band bottom. It takes more than one electron at once (negative U), and there the charge +2 lies 0.48 eV higher. (+1/−1) lies 3.99 eV above the valence-band top and 3.13 eV below the conduction-band bottom. It takes more than one electron at once (negative U), and there the charge 0 lies 0.11 eV higher.", "That puts (+7/+3) 3.69 eV, (+3/+1) 3.33 eV, (+1/0) 2.89 eV and (0/−1) 2.82 eV below HSE06's conduction-band bottom.", "At a charge of −1, it has 4 Hf at 2.36 to 2.81 Å and 5 O at 2.63 to 2.85 Å, where O had 3 Hf at 2.03 to 2.14 Å and 5 O at 2.52 to 2.98 Å, and lies 0.6 Å off the site. At a charge of +1, it has 1 O at 1.72 Å, where O had 3 Hf at 2.03 to 2.14 Å (of which 3 Hf are now 2.46 to 2.53 Å away), and lies 0.7 Å off the site.", "At a charge of +5 it can rearrange, but the best such structure that was found misses being stable by 0.10 eV where it comes nearest: it has 3 O at 1.58 to 1.61 Å, where O had 3 Hf at 2.03 to 2.14 Å (of which 3 Hf are now 2.85 to 2.96 Å away), and lies 1.5 Å off the site, and one O atom has moved 2.4 Å towards the defect's site.", "The defect's own relaxation in DD-RSH-CAM gained 0.10 eV at +7, 0.07 eV at +6, 0.04 eV at +5, 0.04 eV at +4, 0.03 eV at +3, 0.03 eV at +2, 0.04 eV at +1, 0.01 eV at 0 and 0.02 eV at −1.", "The following capture's numbers are only for information, and aren't settled, since one of its two states isn't counted as stable. At a charge of −1 the defect can capture a hole from the valence-band top, which frees 3.88 eV. The atoms then move, by 2.6 amu^½ Å in mass-weighted distance, and give 0.96 eV to phonons, so the emission peaks at 2.91 eV. Of that relaxation, 0.32 eV is the correction for the cell's size, mostly for the ions' polarisation beyond it. The motion and its forces are only those within the cell. By the forces that set off that motion, the phonons' mean energy is 60 meV, and so the Huang–Rhys factor is 16. That makes the band 0.57 eV wide at half its height in the cold, and 0.62 eV at 300 K. The two states' parabolas cross 2.2 eV up, which is the classical barrier to capture without light. Any error in DD-RSH-CAM's gap passes into these energies. This capture is at the level (0/−1), 3.88 eV above the valence-band top and 3.24 eV below the conduction-band bottom. That isn't among the levels above, since the state at a charge of 0 misses being stable by 0.11 eV where it comes nearest. In that state, with one unpaired electron and 55% of the atoms' spin on one P, it has 3 Hf at 2.37 to 2.51 Å and 5 O at 2.62 to 2.86 Å, where O had 3 Hf at 2.03 to 2.14 Å and 5 O at 2.52 to 2.98 Å, and lies 0.5 Å off the site.", "At a charge of +7 and +3 at least one starting structure didn't settle, or moved atoms too far out for this cell, and is left out. At a charge of +7 the correction for the cell's size is 2.8 eV. It takes the charge as a point, and hasn't been tested here at so high a charge, so what rests on that state is less sure than usual."]}, "run_times": ["HSE06 single point, with a search for lower states, in our DFT code, 2 runs (96 atoms): 877 to 881 s each on 8 vCPUs (AMD EPYC).", "HSE06 relaxation, with a search for lower states, in our DFT code, 10 runs (96 atoms): 593 to 4,143 s each on 8 vCPUs (AMD EPYC, Intel Xeon).", "HSE06 band edges of the host in our DFT code (12 atoms): 23 s on 16 vCPUs (AMD EPYC).", "HSE06 relaxation of the host's own cell in our DFT code (12 atoms): 108 s on 8 vCPUs (Intel Xeon).", "HSE06 band edges of the host in our DFT code (12 atoms): 85 s on 8 vCPUs (Intel Xeon).", "DD-RSH-CAM single point, with a search for lower states, in our DFT code, 2 runs (96 atoms): 1,168 to 3,054 s each on 8 vCPUs (AMD EPYC, Intel Xeon).", "DD-RSH-CAM relaxation, with a search for lower states, in our DFT code, 10 runs (96 atoms): 1,048 to 7,224 s each on 8 vCPUs (AMD EPYC, Intel Xeon).", "DD-RSH-CAM band edges of the host in our DFT code (12 atoms): 36 s on 16 vCPUs (AMD EPYC).", "DD-RSH-CAM relaxation of the host's own cell in our DFT code (12 atoms): 129 s on 8 vCPUs (AMD EPYC).", "DD-RSH-CAM band edges of the host in our DFT code (12 atoms): 186 s on 8 vCPUs (Intel Xeon).", "HSE06 single point of a reference in our DFT code, 2 runs (2 to 4 atoms): 10 to 20 s each on 8 vCPUs (AMD EPYC).", "r²SCAN single point, with a search for lower states, in our DFT code, 6 runs (96 atoms): 124 to 344 s each on 8 vCPUs (AMD EPYC, Intel Xeon).", "r²SCAN single point of a reference in our DFT code, 2 runs (2 to 4 atoms): 3 to 9 s each on 8 vCPUs (AMD EPYC).", "G₀W₀ of the host in our DFT code (12 atoms): 14 s on 16 vCPUs (AMD EPYC).", "G₀W₀ of a doped supercell in our DFT code, 5 runs (96 atoms): 127 to 233 s each on 16 vCPUs (Intel Xeon)."]}